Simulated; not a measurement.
{"series": "Core levels of the products of the adsorption of AlCl3 on the bare nonpolar faces of hexagonal semiconductors", "what_changes": "the compound", "about": "These values are gathered from the members' own records, and the series may have further members that aren't given here. A pair of members is compared in the methods that have both. The methods disagree on it if two put it in opposite orders, each by more than any stated margin, and it's otherwise too close to tell if one is within that margin. Signs are counted likewise. A percentage is null where the mean size is within the margin. Agreement between methods doesn't show that they're right.", "quantities": [{"quantity": "Al 2p3/2 binding energy from the clean face's vacuum level, in eV", "methods_and_checks": ["Plane-wave PAW DFT in VASP 6.6.1, as the difference of total energies with and without a core hole, corrected on a surface for the hole's periodic images. Each functional takes the same structure, which r²SCAN+rVV10 in our DFT code relaxed, mostly from a learned potential's proposal. Each element's binding energies are tied to one measured line, so the functionals' agreement on their size shows little, and it's their changes between members that test them. The runs have a frozen core, and on our test molecules r²SCAN's 2p shifts of Al, Si, P and S were on average 6 to 7% larger than all-electron PySCF's, by up to 0.6 eV, and some metals' were off by as large a share or more. A small shift whose initial- and final-state parts nearly cancel can be off by a larger one. A member with unlike atoms of an element gives the sort that its note names. Unless the quantity names an element, that atom can be of another element from one member to the next, as the one that binds comes first. Outside metals each face has its own zero, its vacuum level, so a change of binding energy between faces includes that of their potentials, and spectra wouldn't show it as it stands. Members can differ in their site and coverage, and their own records have the known errors."], "members": [{"member": "bare AlN(10-10)", "note": "2p3/2 of Al in AlCl2, bonded to 2 Cl, and to 2 N and Al of the surface; its sort is unchecked against measurements", "r²SCAN": 79.89, "HSE06": 79.8, "PBEsol": 79.68}, {"member": "bare GaN(10-10)", "note": "2p3/2 of Al in AlCl2, bonded to 2 Cl, and to 2 N and Ga of the surface; its sort is unchecked against measurements", "r²SCAN": 79.77, "HSE06": 79.67, "PBEsol": 79.57}], "agreement": {"margin": 0.1, "all methods": {"on_each_member's_sign": {"agree": 2, "disagree": 0}, "on_each_pair's_order": {"agree": 1, "disagree": 0}}, "HSE06 against r²SCAN": {"on_each_member's_sign": {"agree": 2, "disagree": 0}, "on_each_pair's_order": {"agree": 1, "disagree": 0}, "mean_difference": -0.095, "mean_absolute_difference_as_percent_of_the_mean_size": 0.1, "mean_absolute_difference_in_changes_between_members_as_percent_of_their_mean_size": 8.3}, "PBEsol against r²SCAN": {"on_each_member's_sign": {"agree": 2, "disagree": 0}, "on_each_pair's_order": {"agree": 1, "disagree": 0}, "mean_difference": -0.205, "mean_absolute_difference_as_percent_of_the_mean_size": 0.3, "mean_absolute_difference_in_changes_between_members_as_percent_of_their_mean_size": 8.3}}}, {"quantity": "shift from free AlCl3's Al bonded to 3 Cl, in eV", "methods_and_checks": ["Plane-wave PAW DFT in VASP 6.6.1, as the difference of total energies with and without a core hole, corrected on a surface for the hole's periodic images. Each functional takes the same structure, which r²SCAN+rVV10 in our DFT code relaxed, mostly from a learned potential's proposal. Each element's binding energies are tied to one measured line, so the functionals' agreement on their size shows little, and it's their changes between members that test them. The runs have a frozen core, and on our test molecules r²SCAN's 2p shifts of Al, Si, P and S were on average 6 to 7% larger than all-electron PySCF's, by up to 0.6 eV, and some metals' were off by as large a share or more. A small shift whose initial- and final-state parts nearly cancel can be off by a larger one. A member with unlike atoms of an element gives the sort that its note names. Unless the quantity names an element, that atom can be of another element from one member to the next, as the one that binds comes first. Outside metals each face has its own zero, its vacuum level, so a change of binding energy between faces includes that of their potentials, and spectra wouldn't show it as it stands. Members can differ in their site and coverage, and their own records have the known errors."], "members": [{"member": "bare AlN(10-10)", "note": "2p3/2 of Al in AlCl2, bonded to 2 Cl, and to 2 N and Al of the surface; counted from free AlCl3's Al bonded to 3 Cl; its sort is unchecked against measurements", "r²SCAN": -2.75, "HSE06": -2.84, "PBEsol": -2.73}, {"member": "bare GaN(10-10)", "note": "2p3/2 of Al in AlCl2, bonded to 2 Cl, and to 2 N and Ga of the surface; counted from free AlCl3's Al bonded to 3 Cl; its sort is unchecked against measurements", "r²SCAN": -2.87, "HSE06": -2.96, "PBEsol": -2.84}], "agreement": {"margin": 0.1, "all methods": {"on_each_member's_sign": {"agree": 2, "disagree": 0}, "on_each_pair's_order": {"agree": 1, "disagree": 0}}, "HSE06 against r²SCAN": {"on_each_member's_sign": {"agree": 2, "disagree": 0}, "on_each_pair's_order": {"agree": 1, "disagree": 0}, "mean_difference": -0.09, "mean_absolute_difference_as_percent_of_the_mean_size": 3.2, "mean_absolute_difference_in_changes_between_members_as_percent_of_their_mean_size": 0.0}, "PBEsol against r²SCAN": {"on_each_member's_sign": {"agree": 2, "disagree": 0}, "on_each_pair's_order": {"agree": 1, "disagree": 0}, "mean_difference": 0.025, "mean_absolute_difference_as_percent_of_the_mean_size": 0.9, "mean_absolute_difference_in_changes_between_members_as_percent_of_their_mean_size": 8.3}}}, {"quantity": "Cl 2p3/2 binding energy from the clean face's vacuum level, in eV", "methods_and_checks": ["Plane-wave PAW DFT in VASP 6.6.1, as the difference of total energies with and without a core hole, corrected on a surface for the hole's periodic images. Each functional takes the same structure, which r²SCAN+rVV10 in our DFT code relaxed, mostly from a learned potential's proposal. Each element's binding energies are tied to one measured line, so the functionals' agreement on their size shows little, and it's their changes between members that test them. The runs have a frozen core, and on our test molecules r²SCAN's 2p shifts of Al, Si, P and S were on average 6 to 7% larger than all-electron PySCF's, by up to 0.6 eV, and some metals' were off by as large a share or more. A small shift whose initial- and final-state parts nearly cancel can be off by a larger one. A member with unlike atoms of an element gives the sort that its note names. Unless the quantity names an element, that atom can be of another element from one member to the next, as the one that binds comes first. Outside metals each face has its own zero, its vacuum level, so a change of binding energy between faces includes that of their potentials, and spectra wouldn't show it as it stands. Members can differ in their site and coverage, and their own records have the known errors."], "members": [{"member": "bare AlN(10-10)", "note": "2p3/2 of Cl, bonded to 2 Al of the surface; its sort is unchecked against measurements", "r²SCAN": 203.72, "HSE06": 203.64, "PBEsol": 203.76}, {"member": "bare GaN(10-10)", "note": "2p3/2 of Cl, bonded to Ga of the surface; its sort is unchecked against measurements", "r²SCAN": 203.06, "HSE06": 202.98, "PBEsol": 203.13}], "agreement": {"margin": 0.1, "all methods": {"on_each_member's_sign": {"agree": 2, "disagree": 0}, "on_each_pair's_order": {"agree": 1, "disagree": 0}}, "HSE06 against r²SCAN": {"on_each_member's_sign": {"agree": 2, "disagree": 0}, "on_each_pair's_order": {"agree": 1, "disagree": 0}, "mean_difference": -0.08, "mean_absolute_difference_as_percent_of_the_mean_size": 0.0, "mean_absolute_difference_in_changes_between_members_as_percent_of_their_mean_size": 0.0}, "PBEsol against r²SCAN": {"on_each_member's_sign": {"agree": 2, "disagree": 0}, "on_each_pair's_order": {"agree": 1, "disagree": 0}, "mean_difference": 0.055, "mean_absolute_difference_as_percent_of_the_mean_size": 0.0, "mean_absolute_difference_in_changes_between_members_as_percent_of_their_mean_size": 4.5}}}, {"quantity": "shift from free AlCl3's Cl bonded to Al, in eV", "methods_and_checks": ["Plane-wave PAW DFT in VASP 6.6.1, as the difference of total energies with and without a core hole, corrected on a surface for the hole's periodic images. Each functional takes the same structure, which r²SCAN+rVV10 in our DFT code relaxed, mostly from a learned potential's proposal. Each element's binding energies are tied to one measured line, so the functionals' agreement on their size shows little, and it's their changes between members that test them. The runs have a frozen core, and on our test molecules r²SCAN's 2p shifts of Al, Si, P and S were on average 6 to 7% larger than all-electron PySCF's, by up to 0.6 eV, and some metals' were off by as large a share or more. A small shift whose initial- and final-state parts nearly cancel can be off by a larger one. A member with unlike atoms of an element gives the sort that its note names. Unless the quantity names an element, that atom can be of another element from one member to the next, as the one that binds comes first. Outside metals each face has its own zero, its vacuum level, so a change of binding energy between faces includes that of their potentials, and spectra wouldn't show it as it stands. Members can differ in their site and coverage, and their own records have the known errors."], "members": [{"member": "bare AlN(10-10)", "note": "2p3/2 of Cl, bonded to 2 Al of the surface; counted from free AlCl3's Cl bonded to Al; its sort is unchecked against measurements", "r²SCAN": -2.71, "HSE06": -2.79, "PBEsol": -2.69}, {"member": "bare GaN(10-10)", "note": "2p3/2 of Cl, bonded to Ga of the surface; counted from free AlCl3's Cl bonded to Al; its sort is unchecked against measurements", "r²SCAN": -3.37, "HSE06": -3.45, "PBEsol": -3.31}], "agreement": {"margin": 0.1, "all methods": {"on_each_member's_sign": {"agree": 2, "disagree": 0}, "on_each_pair's_order": {"agree": 1, "disagree": 0}}, "HSE06 against r²SCAN": {"on_each_member's_sign": {"agree": 2, "disagree": 0}, "on_each_pair's_order": {"agree": 1, "disagree": 0}, "mean_difference": -0.08, "mean_absolute_difference_as_percent_of_the_mean_size": 2.6, "mean_absolute_difference_in_changes_between_members_as_percent_of_their_mean_size": 0.0}, "PBEsol against r²SCAN": {"on_each_member's_sign": {"agree": 2, "disagree": 0}, "on_each_pair's_order": {"agree": 1, "disagree": 0}, "mean_difference": 0.04, "mean_absolute_difference_as_percent_of_the_mean_size": 1.3, "mean_absolute_difference_in_changes_between_members_as_percent_of_their_mean_size": 6.1}}}, {"quantity": "shift from the substrate's own line, of a surface atom that the species has changed, in eV", "methods_and_checks": ["Plane-wave PAW DFT in VASP 6.6.1, as the difference of total energies with and without a core hole, corrected on a surface for the hole's periodic images. Each functional takes the same structure, which r²SCAN+rVV10 in our DFT code relaxed, mostly from a learned potential's proposal. Each element's binding energies are tied to one measured line, so the functionals' agreement on their size shows little, and it's their changes between members that test them. The runs have a frozen core, and on our test molecules r²SCAN's 2p shifts of Al, Si, P and S were on average 6 to 7% larger than all-electron PySCF's, by up to 0.6 eV, and some metals' were off by as large a share or more. A small shift whose initial- and final-state parts nearly cancel can be off by a larger one. A member with unlike atoms of an element gives the sort that its note names. Unless the quantity names an element, that atom can be of another element from one member to the next, as the one that binds comes first. Outside metals each face has its own zero, its vacuum level, so a change of binding energy between faces includes that of their potentials, and spectra wouldn't show it as it stands. Members can differ in their site and coverage, and their own records have the known errors."], "members": [{"member": "bare AlN(10-10)", "note": "2p3/2 of surface Al bonded to 3 N, and to Cl of the species; the mean of 1 at 0.74 and 2 at 1.25 in r²SCAN; its sort is unchecked against measurements", "r²SCAN": 1.08, "HSE06": 1.12, "PBEsol": 1.0}, {"member": "bare GaN(10-10)", "note": "2p3/2 of surface Ga bonded to 3 N, and to Cl of the species; the mean of 1 at 0.58 and 1 at 1.01 in r²SCAN; its sort is unchecked against measurements", "r²SCAN": 0.8, "HSE06": 0.84, "PBEsol": 0.73}], "agreement": {"margin": 0.1, "all methods": {"on_each_member's_sign": {"agree": 2, "disagree": 0}, "on_each_pair's_order": {"agree": 1, "disagree": 0}}, "HSE06 against r²SCAN": {"on_each_member's_sign": {"agree": 2, "disagree": 0}, "on_each_pair's_order": {"agree": 1, "disagree": 0}, "mean_difference": 0.04, "mean_absolute_difference_as_percent_of_the_mean_size": 4.3, "mean_absolute_difference_in_changes_between_members_as_percent_of_their_mean_size": 0.0}, "PBEsol against r²SCAN": {"on_each_member's_sign": {"agree": 2, "disagree": 0}, "on_each_pair's_order": {"agree": 1, "disagree": 0}, "mean_difference": -0.075, "mean_absolute_difference_as_percent_of_the_mean_size": 8.0, "mean_absolute_difference_in_changes_between_members_as_percent_of_their_mean_size": 3.6}}}]}